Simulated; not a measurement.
{"formula": "Sr2Sn3O8", "space_group": "P6_3mc", "property": "elastic stiffness", "method": {"name": "r²SCAN, from the stresses under strains of about 1% with the atoms relaxed, at 0 K", "program": "dft", "known_error": "In our tests of r²SCAN on semiconductors and insulators without moments, the bulk modulus was typically 6% from the measured one (167 crystals), and the shear modulus 4%, mostly too high (57)."}, "notes": ["The constants are the independent ones, in Voigt's notation, with x along a and y in the plane of a and b.", "The first three moduli are a polycrystal's, as Hill's means of Reuss's and Voigt's bounds, and they give the sound speeds and the Debye temperature. The hydrostatic bulk modulus is a single crystal's, in the limit of zero pressure. The minimum conductivity is Cahill's estimate of what vibrations alone would carry in the same solid fully disordered, at high temperature, and isn't the crystal's.", "An elastically stable crystal can still have unstable vibrations.", "The values leave out spin–orbit coupling.", "The remaining notes are on the crystal's structure and ground state.", "The gap in r²SCAN is typically 20 to 30% too narrow, by our tests."], "caution": "The crystal's structure or ground state is in some doubt; see the notes after the results.", "values": {"bulk_modulus_GPa": 107, "shear_modulus_GPa": 29.9, "young_modulus_GPa": 82.0, "poisson_ratio": 0.37, "elastically_stable": true, "elastic_constants_GPa": {"C11": 183, "C12": 95.9, "C13": 73.3, "C33": 134, "C44": 17.5}, "density_g_per_cm3": 5.43, "hydrostatic_bulk_modulus_GPa": 105, "bulk_modulus_bounds_GPa": [105, 109], "shear_modulus_bounds_GPa": [27.1, 32.7], "universal_anisotropy_index": 1.1, "bulk_over_shear_modulus": 3.58, "young_moduli_along_x_y_z_GPa": [120, 120, 94.9], "linear_compressibilities_along_x_y_z_per_TPa": [2.28, 2.28, 4.99], "longitudinal_sound_speed_km_per_s": 5.2, "transverse_sound_speed_km_per_s": 2.35, "mean_sound_speed_km_per_s": 2.65, "debye_temperature_K": 316, "minimum_lattice_thermal_conductivity_W_per_m_K": 0.89}, "structure": {"cell": {"a": 6.429, "c": 11.265}, "sites": [["Sr", "2b", "1/3", "2/3", 0], ["Sr", "2b", "1/3", "2/3", 0.3971], ["Sn", "6c", 0.1644, 0.8356, 0.6816], ["O", "2a", 0, 0, 0.083], ["O", "2b", "1/3", "2/3", 0.7815], ["O", "6c", 0.1568, 0.8432, 0.2706], ["O", "6c", 0.4758, 0.5242, 0.5818]], "relaxed_in": "r²SCAN", "starting_structure": "a calculated one from the Alexandria database"}, "ground_state": {"method": "r²SCAN", "program": "dft", "energy_above_hull_meV_per_atom": 126, "magnetic_order": "none"}, "notes_on_the_results": {"notes": ["The remaining notes are on the crystal's structure and ground state.", "Another structure of this formula, one built by analogy in space group C2/m, lies 106 meV per atom below the crystal."]}, "run_times": {"this_property": ["r²SCAN relaxation in a fixed cell for the elastic constants, 4 runs (26 atoms, 75 k-points): from 40 s (4 steps) to 3.5 min (5 steps) on 4 vCPUs (Intel Xeon), summing to 7.3 min.", "r²SCAN relaxation in a fixed cell for the elastic constants (26 atoms, 75 k-points, 5 steps): 28 s on 16 vCPUs (AMD EPYC).", "Together these used 37 vCPU-minutes."]}}